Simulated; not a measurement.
{"formula": "Rb2Li2ZrSe4", "space_group": "C2/m", "property": "band gap", "method": {"name": "HSE06, without phonons or spin–orbit coupling, but for the values that name the coupling", "program": "dft", "known_error": "In our tests on 150 semiconductors to which it gave 1 to 4 eV, HSE06 missed the measured gap by 0.3 eV on average, and was up to about 1 eV too narrow in ionic ones."}, "notes": ["In our tests on 16 gaps under 4 eV, HSE06 with the coupling was 0.2 eV narrower than measured on average, and it can be 1 eV narrower in an ionic crystal."], "structure": {"cell": {"a": 15.093, "b": 4.073, "c": 7.863, "beta": 109.34}, "sites": [["Rb", "4i", 0.1373, 0, 0.5618], ["Li", "4i", 0.3198, 0, 0.0169], ["Zr", "2a", 0, 0, 0], ["Se", "4i", 0.1883, 0, 0.1658], ["Se", "4i", 0.4853, 0, 0.2248]], "relaxed_in": "r²SCAN+rVV10", "starting_structure": "a calculated one from the Alexandria database"}, "values": {"band_gap_eV": 1.68, "gap_type": "direct", "valence_top_at": "Γ", "conduction_bottom_at": "Γ", "least_direct_gap_eV": 1.68, "band_gap_with_spin_orbit_eV": 1.6}, "ground_state": {"method": "r²SCAN+rVV10", "program": "dft", "energy_above_hull_meV_per_atom": 0, "band_gap_eV": 1.21, "magnetic_order": "none"}, "notes_on_the_results": {"notes": ["The gap with spin–orbit coupling is HSE06's, less the 0.08 eV that the coupling takes from the gap in r²SCAN on this structure."]}, "run_times": {"this_property": ["HSE06 single point with band energies (9 atoms, 80 k-points, bands at 3 k-points): 23 s on 16 vCPUs (Intel Xeon).", "r²SCAN single point, 2 runs (9 atoms): 8 s (48 k-points) and 19 s (200 k-points) on 4 vCPUs (Intel Xeon).", "r²SCAN single point with band energies, 2 runs (9 atoms, 48 k-points): 11 s (bands at 17 k-points) and 21 s (bands at 88 k-points) on 4 vCPUs (Intel Xeon).", "r²SCAN+SOC single point with band energies (9 atoms, 48 k-points, with a search for the band edges over many further k-points): 16 s on 16 vCPUs (Intel Xeon).", "Together these used 14 vCPU-minutes.", "Of these, the runs added for a study of the band edges with spin–orbit coupling (methods run: r²SCAN, r²SCAN+SOC) used 8.2 vCPU-minutes.", "A calculation may also rest on runs that weren't added for it."]}}